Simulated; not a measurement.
{"formula": "Cs2MnF6", "space_group": "Fm-3m", "property": "orbital make-up of the electronic states", "method": {"name": "r²SCAN+U (U = 1.7 eV on Mn), with Löwdin's projections of the states", "program": "our DFT code", "known_error": "In our tests on eleven compounds of Cr to Ni, VASP's U, which acts on other orbitals than our DFT code's, gave the d states 1 to 9 points more of the valence edge, in one made the lowest empty state another band's, and moved the d states' centre up by up to 0.4 eV and the anion's p down by up to 0.6 in the five where those were compared, while another choice of orbitals often changes a share by 10 to 60% of itself."}, "notes": ["Our DFT code projects the states on free atoms' orbitals, made orthogonal by Löwdin's method, and our own script averages over energy, so counts and shares are approximate.", "A shell's centre is the mean energy of the middle 80% of its filled states, over all its element's atoms, and its marks are the means around their 10% and 90% points. Its count includes its share of the bonds, so a formally empty shell has one too.", "What a shell has below the lowest energy that is counted, as in the 2s bands of N, O and F, is left out, so its count can be short.", "Energies are from the valence-band top, and states are counted down to −12 eV, or −17 for Cs 5p. A shell may have gaps between its marks, so its centre is a mean and needn't be a level. Weight in a distant band can pull a mark far out, and the centre too.", "The U lowers the filled states of the shell that it acts on and raises the empty ones, so these figures depend on its size.", "The shares of the highest filled and the lowest empty state are means over any states that are degenerate with them. Those within 0.3 eV can differ, since a flatter band nearby can outweigh that state.", "The rest of the states lies in shells that aren't named, such as most elements' outer s, or in no orbital, as between the atoms. Most metals' empty p shells aren't projected on, so their neighbours' counts and shares take in part of that weight.", "The empty d shell of Cs isn't projected on, so the other atoms' shares take in part of that weight.", "These states are calculated without spin–orbit coupling, which would split Cs 5p.", "The remaining notes are on the crystal's structure and ground state.", "In our tests on five chlorides and bromides, the gap in r²SCAN with a U was up to 1.5 eV too narrow. We have tested no fluoride, whose gap may be several eV too narrow.", "r²SCAN+U can choose the wrong magnetic order, or give one to a crystal that really has none."], "caution": "The crystal's structure or ground state is in some doubt; see the notes after the results.", "structure": {"cell": {"a": 8.945}, "sites": [["Cs", "8c", 0.25, 0.25, 0.25], ["Mn", "4a", 0, 0, 0], ["F", "24e", 0.203, 0, 0]], "relaxed_in": "r²SCAN+U (U = 1.7 eV on Mn)", "starting_structure": "a calculated one from the Materials Project"}, "values": {"filled_shells": {"Cs 5p": {"electrons_per_atom": 6.0, "centre_eV": -4.23, "lower_mark_eV": -4.7, "upper_mark_eV": -2.9}, "Mn 3d": {"electrons_per_atom": 4.6, "centre_eV": -3.08, "lower_mark_eV": -4.8, "upper_mark_eV": -0.1}, "F 2p": {"electrons_per_atom": 5.6, "centre_eV": -1.61, "lower_mark_eV": -3.7, "upper_mark_eV": -0.4}}, "shares_within_0.3_eV_of_the_valence_band_top_percent": {"F 2p": 61, "Mn 3d": 35, "the rest": 4}, "shares_within_0.3_eV_of_the_conduction_band_bottom_percent": {"Mn 3d": 58, "F 2p": 38, "the rest": 4}, "shares_of_the_highest_filled_state_percent": {"F 2p": 62, "Mn 3d": 32, "the rest": 6}, "shares_of_the_lowest_empty_state_percent": {"Mn 3d": 59, "F 2p": 36, "the rest": 5}, "other_spins_edge_below_the_valence_band_top_eV": 0.42, "other_spins_edge_above_the_conduction_band_bottom_eV": 0.68, "top_and_bottom_have_opposite_spins": false}, "ground_state": {"method": "r²SCAN+U", "program": "our DFT code", "energy_above_hull_meV_per_atom": 0, "magnetic_order": "ferromagnetic", "kind_of_order_is_decided_in_this_method": false}, "notes_on_the_results": {"notes": ["The highest energy at which Cs 5p holds most of the states is −3.63 eV, with no empty range between that and the next filled states.", "The remaining notes are on the crystal's structure and ground state.", "The magnetic order is undecided, since the lowest states are too close to rank with confidence.", "The gap depends on the order: in r²SCAN+U and on the same k-points, another state, with opposed spins and no net moment, has a gap that is 0.12 eV wider."]}, "run_times": {"this_property": ["Our DFT code, r²SCAN+U single point with density of states (9 atoms, 5×5×5 k-mesh, 11×11×11 k-mesh for the density of states, spin-polarised): 12 s on 16 vCPUs (AMD EPYC)."]}}